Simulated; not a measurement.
{"formula": "PtN2S2", "space_group": "C2/m", "property": "point defect", "of": {"defect": "interstitial H"}, "method": {"name": "DD-RSH-CAM supercell at one k-point, with the atoms held where r²SCAN+rVV10 left them after a search in PBEsol, and corrected for its size", "program": "VASP 6.6.1, with our DFT code for the band gap and the permittivities, and pydefect 0.10.1 for the correction"}, "notes": ["Charges from +1 to −1 were calculated, in a supercell of 60 atoms whose images lie 10.6 Å apart. There, at one mean-value k-point, away from Γ, VASP relaxed 13 defect structures with PBEsol, and then, with r²SCAN+rVV10, the best at each charge that the defect held. A relaxation stops, often at its first step in the second functional, once it is predicted to gain under 4 meV more in the first or 8 meV in the second, and that gain is counted. One that runs out of steps may have up to 50 meV left. The size correction (after Kumagai and Oba) uses a static permittivity of 2.9 to 9.4 by axis.", "Only its likeliest places were calculated, so a lower one may have been missed. Only the nearest neighbours are listed, so longer bonds may be left out.", "The remaining notes are on the crystal's structure and ground state.", "The gap in r²SCAN+rVV10 is typically 20 to 30% too narrow, by our tests."], "caution": "Some of these results are doubtful; see the notes after them.", "values": {"host_band_gap_eV": 3.09, "stable_charges": [1, 0, -1], "transition_levels": [{"charges": "+1/0", "above_valence_band_eV": 1.75, "below_conduction_band_eV": 1.34}, {"charges": "0/-1", "above_valence_band_eV": 2.29, "below_conduction_band_eV": 0.8}]}, "structure": {"cell": {"a": 6.117, "b": 3.528, "c": 9.237, "beta": 95.18}, "sites": [["Pt", "2a", 0, 0, 0], ["N", "4i", 0.0416, 0, 0.45], ["S", "4i", 0.3149, 0, 0.8651]], "relaxed_in": "r²SCAN+rVV10", "starting_structure": "a calculated one from the Alexandria database"}, "ground_state": {"method": "r²SCAN+rVV10", "program": "our DFT code", "energy_above_hull_meV_per_atom": 20, "magnetic_order": "none"}, "notes_on_the_results": {"notes": ["VASP then ran DD-RSH-CAM on three of the defect's structures and on the perfect cell, with the atoms held. Those are the states that were stable in r²SCAN or might become so, and the hybrid hasn't tested any other charge. The valence-band top is the perfect cell's highest level, moved by r²SCAN's step from its k-point to the true top, and the gap of 3.1 eV is DD-RSH-CAM's by our DFT code. These values leave out spin–orbit coupling, which narrows the ground state's gap by 0.05 eV. DD-RSH-CAM's share of exact exchange falls from 100% at short range to 15% at long range, which is the inverse of the crystal's electronic permittivity, and is half way between at 0.4 Å. Where a band edge is made of d levels whose shell isn't full, DD-RSH-CAM's gap can be far too wide: by 1 to 3 eV in the monoxides from MnO to NiO (Liu et al., 2020, J. Phys.: Condens. Matter 32, 015502). In our tests it is 0.7 eV too wide in TiO₂, whose shell is empty, and in LiCoO₂, whose cobalt has no moment, it is 6.5 eV where HSE06 gives 4.2.", "As the Fermi level rises through the gap, the defect's charge goes from +1 to 0, then −1. (+1/0) lies 1.75 eV above the valence-band top and 1.34 eV below the conduction-band bottom. (0/−1) lies 2.29 eV above the valence-band top and 0.80 eV below the conduction-band bottom.", "Counting from the valence-band top, the study from r²SCAN+rVV10's energies, in HSE06's gap of 2.7 eV, has (+1/0) at 1.54 eV; (0/−1) at 2.02 eV. That puts (+1/0) 1.13 eV and (0/−1) 0.65 eV below HSE06's conduction-band bottom.", "At a charge of +1, it has 1 S at 1.35 Å. At a charge of 0, with one unpaired electron and 83% of the atoms' spin on one Pt and one S, it has 1 S at 1.36 Å. At a charge of −1, it has 1 S at 1.39 Å.", "At a charge of −1, DD-RSH-CAM leaves a force of 0.8 eV/Å, net of any in the perfect cell, on an atom, so that state might gain up to some tenths of an eV by relaxing."], "on_the_method": {"known_error": "This sort of defect wasn't checked systematically, but donors' levels deeper than 0.1 eV were 0.4 eV from measured ones on average, and anion vacancies' 0.2 eV."}}, "run_times": {"this_property": ["Our DFT code, r²SCAN DFPT permittivity and Born charges with their ground state (5 atoms, 192 k-points, further k-points of its own for the field's response): 14 s on 16 vCPUs (AMD EPYC).", "Our DFT code, RPA@r²SCAN dielectric matrix at one q-point with its ground state (5 atoms, 9 k-points, 891 empty bands, 150 eV screening cutoff): 20 s on 4 vCPUs (Intel Xeon).", "Our DFT code, DD-RSH-CAM single point (5 atoms, 98 k-points): 21 s on 16 vCPUs (AMD EPYC).", "Our DFT code, DD-RSH-CAM's screened stand-in single point with band energies (5 atoms, 98 k-points, bands at 10 k-points): 50 s on 16 vCPUs (Intel Xeon).", "Our DFT code, r²SCAN single point, 2 runs (5 atoms): 5 s (98 k-points) and 11 s (384 k-points) on 4 vCPUs (AMD EPYC).", "Our DFT code, r²SCAN single point with band energies, 3 runs (5 atoms, 98 k-points): from 5 s (bands at 15 k-points) to 8 s (bands at 165 k-points) on 4 vCPUs (AMD EPYC), summing to 19 s.", "Our DFT code, HSE06 single point with band energies (5 atoms, 98 k-points, bands at 10 k-points): 47 s on 16 vCPUs (AMD EPYC).", "Our DFT code, r²SCAN single point with band energies (5 atoms, 192 k-points, bands at 4 k-points): 6 s on 4 vCPUs (AMD EPYC).", "Our DFT code, r²SCAN DFPT Γ-point phonons, permittivity and Born charges with their ground state (5 atoms, 192 k-points, further k-points of its own for the field's response): 28 s on 16 vCPUs (AMD EPYC).", "pydefect, finite-size charge corrections, 17 runs: 2 to 4 s each on 4 vCPUs, summing to 48 s.", "Its runs, timed or not, include those on the perfect crystal, and the semilocal search for the defect's structures."]}}